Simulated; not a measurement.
{"formula": "Ta3AlB8", "space_group": "P6/mmm", "property": "Bader charges", "method": {"name": "r²SCAN, with Bader's analysis of the density", "program": "our DFT code", "known_error": "In our tests on over 100 crystals, our DFT code's and VASP's mean charges of an element differed by 0.01 e in the median, and by about 0.3 e at most, in perchlorates, where our DFT code's match a calculation with all the electrons."}, "notes": ["Sites are numbered by element in the order of the structure's list, and are given only where an element's atoms differ by 0.05 e or more.", "A Bader charge is not an oxidation state: in a salt it's usually smaller, and in an alloy it also counts how the atoms share the space.", "Our own script averages the atoms' charges, and gives any maximum of the density on a bond between two like atoms of a non-metal or metalloid to those atoms.", "Electrons between the atoms, as in an electride, count as an atom's unless the density has a maximum there.", "The values leave out spin–orbit coupling."], "values": {"mean_charges_e": {"Ta": 1.49, "Al": 2.33, "B": -0.85}, "charges_of_unlike_sites_e": {"B1": -0.77, "B2": -0.93}, "mean_basin_volumes_Å3": {"Ta": 11.5, "Al": 4.3, "B": 8.6}}, "structure": {"cell": {"a": 3.044, "c": 13.462}, "sites": [["Ta", "1a", 0, 0, 0], ["Ta", "2e", 0, 0, 0.2455], ["Al", "1b", 0, 0, 0.5], ["B", "4h", "1/3", "2/3", 0.1242], ["B", "4h", "1/3", "2/3", 0.3794]], "relaxed_in": "r²SCAN", "starting_structure": "a calculated one from the Materials Project"}, "ground_state": {"method": "r²SCAN", "program": "our DFT code", "energy_above_hull_meV_per_atom": 87, "magnetic_order": "none"}, "run_times": {"this_property": ["Our DFT code, r²SCAN single point with Bader charges (12 atoms, 1,024 k-points): 22 s on 4 vCPUs (AMD EPYC)."]}}